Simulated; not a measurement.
{"film": "amorphous In–Zn oxide (In:Zn = 1:3)", "defect": "one Cl in place of an O", "series": "Cl atoms in place of O in amorphous In–Zn oxide (In:Zn = 1:3), from site to site", "method": "Plane-wave PAW DFT in our DFT code, at the one k-point (¼, ¼, ¼) and at the film's own fixed lattice. r²SCAN found the structures, with the middle of a smooth cutoff at 330 eV in the searches and then at 540 eV. HSE06, DD-PBE0 and HISS are single points at those structures, at 510 eV. DD-PBE0 has 1/ε∞ = 0.252 of exact exchange, by the film's calculated ε∞, and HISS is a double range-separated hybrid. An even number of electrons was relaxed without spin, and then tested for a lower magnetic state in r²SCAN, but not in the hybrids. \"HSE06, relaxed\" is no single point, but has each structure converged again in HSE06. At each charge DFT relaxed starting structures about the site. Where a first round of those gave a form of the wanted sort, with an even number of electrons, a learned potential proposed more. The lowest form of that sort was taken, which needn't be the lowest in the cell. Where hops were searched, it then settled, step by step, into any lower minimum that it reaches with its charge kept, either over less than 0.2 eV or, if that minimum is no hop away, by a way no higher than its lowest hop. The film wasn't annealed about it. At +1 it's the ion Cl⁻ at the chosen O's site, or within 2.5 Å of it. At −1, r²SCAN searched for a form that traps two further electrons on metals, of which one lies within 4.2 Å of that site or of the ion. Where there is none, or the level (+1/−1) lies over the conduction edge, it's a shallow donor as far as this search shows, and any such trap is at most metastable. Its starts had the ion at or beside its site, so that form and level are for an ion that has had no time to diffuse away. Parting into a neutral vacancy and a distant ion is often lower, and is estimated apart, where both were calculated. That adds the vacancy's formation energy to that of the added ion that is its cell's lowest in r²SCAN, with no interaction or barrier. Charge 0 wasn't searched, since all three traps of one electron that we tested gave it to the band in a larger cell. A formation energy has the Fermi level at the same method's conduction edge, counts Cl from ½Cl₂ and O from ½O₂ at rest, and has Kumagai and Oba's correction for a charge's images. A level (q/q′) is the Fermi level at which those charges' lowest forms tie. Unless they say otherwise, levels are counted from the same method's conduction edge in the perfect cell, with its atoms at rest, so a positive one is in the band. The valence edge is that cell's highest filled level, and a level under it means that the holes would rather be in the band. Two charges' forms may lie at different places, and what is calculated from both then includes the energy of that move. The edges are from a 2×2×2 mesh through Γ. Electrons that spread over more than a quarter of the atoms are the band's, and give no value. Atoms' charges and spins, lengths and harmonic wavenumbers are r²SCAN's, the last with all but the defect's own atoms held. A free energy adds the ideal gases, those atoms' modes and an O₂'s spin states, less the chosen O's three modes for each O of the film that those atoms include or replace, and no other change in the film's vibrations or edges. To see whether the glass itself had relaxed, each of r²SCAN's forms was undone and relaxed, which can miss a gain. A form one hop away wasn't, and may include one. It's the end of a hop that was recorded, and others may end lower. In, Ga and Zn count as bonded to O, F or N within 2.65, 2.35 and 2.5 Å, and to Cl within 0.35 more. Two anions are bonded within 2.1 Å, or 2.3 with Cl. A metal's count of O leaves out an added O₂. Its bond to O is broken or made if it passes that length by 0.15 Å on both sides. Coordinates are in Å from the middle of the defect's anions, or from the O that has most of a lone hole, as are a form's distances to the chosen site and to other forms. The film's change leaves out any atom that is added or taken out, with its bonds.", "film's_making": "The film is modelled by 7 cubic, periodic and stoichiometric cells of 153 atoms, with no surface and no hydrogen of their own. A learned potential cooled each from a melt, at 30 K/ps from 1,900 to 700 K, at no pressure. Most compositions were cooled more slowly, but those like this one then tend to crystallise. 3 more of this film's cells were dropped for beginning to crystallise. r²SCAN relaxed the cells to zero pressure, though a cube keeps a shear stress of about 1 GPa, and aged them: it put a vacancy (neutral, and +2) or a proton at each O, or a hydride beside each metal atom, relaxed, undid that and relaxed again, and kept any form that was over 0.04 eV lower with no O–O or metal–metal bond. A wider search can still find lower ones. A sputtered or ALD film isn't made so, and its structure may differ.", "known_errors": "At 30 sites of ten such defects in three compositions, r²SCAN's search was repeated with up to twice the starts and other random shakes. Of their 55 forms, 51 kept their energy within 0.05 eV. The other four differed by 0.3 to 0.5 eV (20 to 35% of r²SCAN's mean gap), two each way, so a search can miss a lower form. The two that fell were among the five traps beside F or Cl, so the level (+1/−1) may well be too high, there by 0.15 eV. In cells four times as large, relaxed again in r²SCAN at the lower cutoff and with no new search, 55 formation energies moved by 0.13 eV, and 39 levels by 0.12 (root mean squares; both about 9% of that gap). Those of charged added O, of two holes and of two trapped electrons moved by up to 0.5. At the same structures, 16 r²SCAN levels differed in VASP by 0.04 eV, and 47 formation energies by 0.08 (root mean squares; 3 and 6% of that gap). At 15 sites this defect's formation energy at +1 was higher there, by 0.13 eV (9%) on average, for a reason that we haven't traced. From each method's conduction edge, 27 two-electron levels of added O, and of N, F or Cl in an O's place, lay on average 0.60 eV higher in r²SCAN than in the RPA with G₀W₀'s edge, and 0.42 higher in HSE06 (20 and 14% of G₀W₀'s gap). DD-PBE0's and HISS's differed from the RPA's by 2 and 4% of it (root mean squares).", "lab_check": "No energy or level of this defect in an amorphous film was compared with a measurement, so those and their trends with composition are unchecked. In crystals, the enthalpies of making ZnCl₂, GaCl₃ and InCl₃ from their metals' oxides and Cl₂, with O₂ given off, were compared with measured ones, at 298 K and with r²SCAN's harmonic modes. HSE06's were 0.06 eV off for each Cl (a root mean square; 25% of these small enthalpies), within our bar of 0.2 eV, r²SCAN's 28%, DD-PBE0's 24% and HISS's 9%. HSE06's changes between metals were off by 12% of the measured changes, within our bar of 50%. None has dispersion, which would lower these open crystals, so errors may cancel there. HSE06's gap of amorphous InGaZnO₄ is 21% under measured ones, and DD-PBE0's and HISS's are 8 to 9% over.", "cell": {"atoms": "In18 Zn54 O81", "side_Å": 12.4, "film's_density_g/cm³": 6.03}, "site": "cell 5, site 138 (In3Zn), an O that was chosen at random, apart from its cell's others", "that_O_in_the_perfect_film": {"its_metals_(and_how_many_O_each_has)": "In at 2.08 Å (5 O), In at 2.11 Å (5 O), Zn at 2.15 Å (4 O), In at 2.35 Å (6 O)", "Bader_charge_e": -1.25, "electron's_potential_energy_over_the_mean_at_O_eV": -0.06, "atoms_within_3.5_Å_of_it_xyz": "O 0.00 0.00 0.00; In -1.83 0.03 -0.99; In 1.12 0.36 -1.75; Zn 1.01 -1.46 1.22; In -0.10 1.75 1.57; O 1.17 0.26 2.18; O -0.70 1.55 -2.19; O 0.33 -2.49 -1.28; O -2.08 1.03 2.11; O -1.12 3.24 0.54"}, "cell's_gap_eV": {"r²SCAN": 1.01, "HSE06": 2.14, "DD-PBE0": 2.84, "HISS": 3.02, "HSE06, relaxed": 2.17}, "calculated_static_permittivity_in_the_correction": 13.3, "charges": [{"charge": "+1", "starting_structures": "26", "it_is": "a chloride ion", "its_anions": [{"atom": "Cl", "its_metals_(and_how_many_O_each_has)": "In at 2.42 Å (4 O), Zn at 2.62 Å (3 O)", "Bader_charge_e": -0.63}], "from_the_chosen_site_Å": 0.82, "film's_change": {"furthest_move": "In by 2.26 Å", "move_over_0.5_Å": "2 In, 5 O and 2 Zn", "bonds_broken": "4 In–O and 2 Zn–O", "bonds_made": "4 In–O and 2 Zn–O"}, "atoms_within_3.5_Å_xyz": "Cl 0.00 0.00 0.00; In -2.33 0.37 -0.51; Zn 0.72 -1.46 2.05; O 0.52 0.49 2.65; O -0.03 -2.66 -0.85; O 2.05 2.14 0.06; O -1.34 2.07 -1.67; In 0.44 2.84 -1.04; In -0.56 -1.73 -2.62; O 0.36 0.19 -3.31; O -2.58 -1.22 -1.80; In -0.63 2.24 2.55; O 2.05 -2.54 1.25", "its_own_atoms'_wavenumbers_cm⁻¹": [284, 185, 150], "formation_energy_eV": {"r²SCAN": 0.87, "HSE06": 1.33, "DD-PBE0": 1.63, "HISS": 1.79, "HSE06, relaxed": 1.34}, "of_which_the_images'_correction_in_r²SCAN_eV": 0.13, "to_add_for_a_free_energy_eV": {"against": "1 bar of Cl₂ and 0.2 bar of O₂"}}, {"charge": "−1", "starting_structures": "46, of which 36 shared their charge with a band, or had no bond to hold it", "it_is": "a chloride ion, with two electrons trapped near it", "its_anions": [{"atom": "Cl", "its_metals_(and_how_many_O_each_has)": "In at 2.40 Å (4 O), In at 2.55 Å (4 O)", "Bader_charge_e": -0.61}], "trapped_electrons": {"of_the_highest_filled_level": "Zn with 3 O has 17% (and gains 0.46 e), Zn with 3 O has 14% (and gains 0.34 e)", "closest_of_those_metals": "Zn–Zn at 2.53 Å, against 2.90 in the perfect film"}, "from_the_chosen_site_Å": 0.42, "film's_change": {"furthest_move": "O by 2.15 Å", "move_over_0.5_Å": "3 O and 2 Zn", "bonds_broken": "4 Zn–O", "bonds_made": "2 In–O and 2 Zn–O"}, "atoms_within_3.5_Å_xyz": "Cl 0.00 0.00 0.00; In -1.99 0.51 -1.24; In 1.21 1.03 -1.99; O 1.02 0.88 2.18; O 0.37 -2.31 -1.44; Zn 1.22 -2.08 1.69; O -0.73 1.98 -2.25; In -0.17 2.46 1.86; O -2.12 1.49 2.14; O -3.38 -0.51 0.09; O 2.58 2.13 -0.92; O -2.15 -1.07 -2.53; O 2.77 -0.42 -2.09", "its_own_atoms'_wavenumbers_cm⁻¹": [319, 197, 180], "trapped_electrons'_Kohn–Sham_level_from_the_conduction_edge_eV": {"r²SCAN": 0.48, "HSE06": 0.19, "DD-PBE0": -0.4, "HISS": 0.02, "HSE06, relaxed": -0.05}, "formation_energy_eV": {"r²SCAN": 4.32, "HSE06": 4.52, "DD-PBE0": 4.24, "HISS": 4.55, "HSE06, relaxed": 4.43}, "of_which_the_images'_correction_in_r²SCAN_eV": 0.09, "to_add_for_a_free_energy_eV": {"against": "1 bar of Cl₂ and 0.2 bar of O₂", "100 °C": -0.03}}], "between_the_charges'_forms_in_r²SCAN_Å": {"+1 and −1": 0.8}, "levels_from_the_conduction_edge_eV": {"(+1/−1)": {"r²SCAN": 1.72, "HSE06": 1.59, "DD-PBE0": 1.3, "HISS": 1.38, "HSE06, relaxed": 1.55}}, "stablest_of_these_charges_at_the_conduction_edge,_before_any_hop": {"r²SCAN": "+1", "HSE06": "+1", "DD-PBE0": "+1", "HISS": "+1", "HSE06, relaxed": "+1"}, "those_methods_agree_on_it": true, "formation_energy_of_this_site's_bare_vacancy,_before_any_settling_elsewhere,_by_charge_eV": {"+2": {"r²SCAN": 1.76, "HSE06": 2.09, "DD-PBE0": 2.72, "HISS": 3.15, "HSE06, relaxed": 2.09}, "0": {"r²SCAN": 2.72, "HSE06": 2.6, "DD-PBE0": 2.61, "HISS": 3.06, "HSE06, relaxed": 2.58}}, "energy_of_filling_it_from_½Cl₂,_with_electrons_at_the_conduction_edge_eV": {"from charge 0 to +1": {"r²SCAN": -1.85, "HSE06": -1.26, "DD-PBE0": -0.99, "HISS": -1.27, "HSE06, relaxed": -1.24}, "from charge +2 to +1": {"r²SCAN": -0.89, "HSE06": -0.76, "DD-PBE0": -1.09, "HISS": -1.36, "HSE06, relaxed": -0.75}}, "if_it_parts_into_that_vacancy_and_a_distant_ion": {"added_ions_compared_in_this_cell": 1, "formation_energy_of_the_lowest_at_−1_eV": {"r²SCAN": -0.77, "HSE06": -0.54, "DD-PBE0": -0.89, "HISS": -1.18, "HSE06, relaxed": -0.57}, "its_sum_with_the_neutral_vacancy's_eV": {"r²SCAN": 1.95, "HSE06": 2.05, "DD-PBE0": 1.73, "HISS": 1.88, "HSE06, relaxed": 2.01}, "that_sum_over_the_searched_form_at_−1_eV": {"r²SCAN": -2.37, "HSE06": -2.46, "DD-PBE0": -2.51, "HISS": -2.67, "HSE06, relaxed": -2.43}, "level_(+1/−1)_with_that_sum,_from_the_conduction_edge_eV": {"r²SCAN": 0.54, "HSE06": 0.36, "DD-PBE0": 0.05, "HISS": 0.04, "HSE06, relaxed": 0.33}, "note": "The bare vacancy is shallow in r²SCAN, so the band may take its electrons."}, "notes": ["At charge +1, this is the form into which it settled while its hops were searched, 0.28 eV under the first search's lowest in r²SCAN. ", "At charge +1, the film doesn't go back once the defect is undone, but in r²SCAN stays 0.48 eV over where it began.", "At charge −1, in r²SCAN, HSE06, HISS and relaxed HSE06, the highest filled level lies over the conduction edge or within 0.3 eV of it, so in a larger cell the band may take its electrons.", "In r²SCAN, HSE06, DD-PBE0, HISS and relaxed HSE06 it's a shallow donor here, unless the ion can leave its site behind, and this form at −1 is at most metastable."], "note_on_the_runs": "A run of rough relaxations has up to four, with the time of all and the steps of the longest.", "run_times": ["rough r²SCAN relaxations of a search, in our DFT code, 37 runs (153 atoms): 82 to 1,314 s each on 4 vCPUs (AMD EPYC, Intel Xeon).", "relaxations with a learned potential, and not DFT (153 atoms): 7 s on one shared H100.", "r²SCAN relaxation and single point, in our DFT code, 6 runs (153 atoms): 153 to 304 s each on 8 vCPUs (AMD EPYC, Intel Xeon).", "single points in HSE06, DD-PBE0, HISS, with the search for lower states, in our DFT code, 2 runs (153 atoms): 821 to 841 s each on 16 vCPUs (AMD EPYC).", "HSE06 relaxation and single point, in our DFT code, 2 runs (153 atoms): 480 to 507 s each on 16 vCPUs (AMD EPYC).", "r²SCAN force constants by finite differences, in our DFT code, 4 runs (153 atoms): 179 to 407 s each on 8 vCPUs (AMD EPYC, Intel Xeon).", "the molecule Cl₂ in each method, with its modes, in our DFT code (2 atoms): 154 s on 8 vCPUs (AMD EPYC).", "the molecule O₂ in each method, in our DFT code (2 atoms): 72 s on one H200.", "single points in HSE06, DD-PBE0, HISS, with the search for lower states, in our DFT code (153 atoms): 42 s on one H100.", "HSE06 relaxation and single point, in our DFT code (153 atoms): 23 s on one H100.", "rough r²SCAN relaxations of a search, in our DFT code (153 atoms): 53 s on 8 vCPUs (AMD EPYC).", "single points in HSE06, DD-PBE0, HISS, with the search for lower states, in our DFT code (153 atoms): 40 s on one H200.", "HSE06 relaxation and single point, in our DFT code (153 atoms): 17 s on one H200.", "single points in r²SCAN, HSE06, DD-PBE0, HISS, with the search for lower states, in our DFT code (153 atoms): 93 s on one H200.", "single points in HSE06, with the search for lower states, in our DFT code (153 atoms): 32 s on one H200."]}